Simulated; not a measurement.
{"formula": "MgIr4", "space_group": "I4/m", "property": "Bader charges", "method": {"name": "r²SCAN, with Bader's analysis of the density", "program": "our DFT code", "known_error": "In our tests on over 100 crystals, our DFT code's and VASP's mean charges of an element differed by 0.01 e in the median, and by about 0.3 e at most, in perchlorates, where our DFT code's match a calculation with all the electrons."}, "notes": ["A Bader charge is not an oxidation state: in a salt it's usually smaller, and in an alloy it also counts how the atoms share the space.", "Our own script averages the atoms' charges, and gives any maximum of the density on a bond between two like atoms of a non-metal or metalloid to those atoms.", "Electrons between the atoms, as in an electride, count as an atom's unless the density has a maximum there.", "The values leave out spin–orbit coupling."], "structure": {"cell": {"a": 6.107, "c": 3.864}, "sites": [["Mg", "2a", 0, 0, 0], ["Ir", "8h", 0.1924, 0.3986, 0]], "relaxed_in": "r²SCAN", "starting_structure": "a calculated one from the Alexandria database"}, "values": {"mean_charges_e": {"Mg": 1.64, "Ir": -0.41}, "mean_basin_volumes_Å3": {"Mg": 4.6, "Ir": 16.9}}, "ground_state": {"method": "r²SCAN", "program": "our DFT code", "energy_above_hull_meV_per_atom": 76, "magnetic_order": "none"}, "run_times": {"this_property": ["Our DFT code, r²SCAN single point with Bader charges (5 atoms, 1,215 k-points): 25 s on 4 vCPUs (Intel Xeon)."]}}